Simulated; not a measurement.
{"formula": "Sr2GaSiP", "space_group": "P2_1/m", "property": "point defect", "of": {"defect": "Cr on Ga's site"}, "method": {"name": "r²SCAN+rVV10 supercell at one k-point, searched from several starting structures in PBEsol, corrected for its size, and set against HSE06's band edges", "program": "VASP 6.6.1, with our DFT code for the band edges and the permittivity, and pydefect 0.10.1 for the correction", "known_error": "Twenty-nine levels of Ti to Cu, nearly all in tetrahedral semiconductors, were 0.2 eV from measured ones on average, but both in gaps of over 3.5 eV were 0.8 too high; formation energies were 0.5 eV off for Schottky and Frenkel pairs, nearly all in halides, and a like calculation of neutral oxygen vacancies was 0.8 eV off."}, "notes": ["Charges from +4 to −1 were calculated, in a supercell of 50 atoms whose images lie 10.9 Å apart. There, at one mean-value k-point, away from Γ, VASP relaxed 36 defect structures with PBEsol, and then, with r²SCAN+rVV10, the best at each charge that the defect held. A relaxation stops, often at its first step in the second functional, once it is predicted to gain under 4 meV more in the first or 8 meV in the second, and that gain is counted. One that runs out of steps may have up to 50 meV left. The size correction (after Kumagai and Oba) uses a static permittivity of 17 to 26 by axis.", "Where Cr has a partly filled d or f shell, its levels are less sure, since r²SCAN misplaces such a shell."], "caution": "Some of these results are doubtful; see the notes after them.", "structure": {"cell": {"a": 7.446, "b": 4.199, "c": 9.317, "beta": 107.5}, "sites": [["Sr", "2e", 0.1842, 0.25, 0.4029], ["Sr", "2e", 0.231, 0.25, 0.964], ["Ga", "2e", 0.5024, 0.25, 0.7344], ["Si", "2e", 0.68, 0.25, 0.3004], ["P", "2e", 0.823, 0.25, 0.8232]], "relaxed_in": "r²SCAN+rVV10", "starting_structure": "a calculated one from the Alexandria database"}, "values": {"host_band_gap_eV": 0.44, "stable_charges": [0, -1], "transition_levels": [{"charges": "0/-1", "above_valence_band_eV": 0.41, "below_conduction_band_eV": 0.03}], "formation_energy_with_fermi_level_at_valence_band_top_eV": {"+2": 1.95, "+1": 1.5, "0": 1.28, "-1": 1.69}, "formation_energy_with_fermi_level_in_mid_gap_eV": 1.28, "growth_for_these_energies": {"favours_the_defect": "most", "chemical_potentials_from_elements_at_0_K_eV": {"Cr": -0.42, "Ga": -0.53}, "in_equilibrium_with": ["the phases into which the crystal would decompose, in its place", "solid Sr₃P₂ from the Materials Project", "solid SrGaSi from the Materials Project", "solid Sr₂Ga₃Si from OQMD", "solid Sr₄SiP₄ from the Materials Project", "solid CrSi₂ from the Materials Project"]}, "unpaired_electrons": {"0": 3, "-1": 4}}, "ground_state": {"method": "r²SCAN+rVV10", "program": "our DFT code", "energy_above_hull_meV_per_atom": 102, "magnetic_order": "none"}, "notes_on_the_results": {"notes": ["Aligned by the mean electrostatic potential, HSE06's valence-band top lies 0.21 eV below r²SCAN+rVV10's, and its conduction-band bottom 0.11 eV above r²SCAN+rVV10's, whose gap is 0.12 eV with the supercell's settings. Unless it is said below, a deep level stays put while those edges move, so its depth changes by that edge's shift.", "No positive state was found to be stable in the gap (though the crossing (+1/0) lies only 0.21 eV inside the valence band).", "At a charge of 0, with three unpaired electrons and 85% of the atoms' spin on one Cr, it has 1 P at 2.22 Å and 2 Si at 2.45 Å, where Ga had 1 P at 2.28 Å and 2 Si at 2.47 Å. At a charge of −1, with four unpaired electrons and 88% of the atoms' spin on one Cr, it has 1 P at 2.29 Å and 2 Si at 2.54 Å, where Ga had 1 P at 2.28 Å and 2 Si at 2.47 Å.", "These energies put the crystal 102 meV per atom above its competing phases of other formulas, so it is taken as level with them, which narrows the chemical potentials' range or fixes them.", "With the Fermi level at the valence-band top, the formation energy is 3.51 eV at a charge of +4 and 2.98 eV at +3. By these runs those charges are never stable, and in a larger cell the defect may not keep them.", "No growth is in equilibrium with so unstable a crystal. Its own atoms' chemical potentials are on average 0.10 eV higher than those that are used, and one element's may be many times that, which would shift the formation energies, but not the levels.", "The level (0/−1) lies inside r²SCAN's own conduction band, and would leave the gap if it moved with that edge to HSE06's. The level (0/−1) lies so near the conduction-band bottom that the charge −1 may not be stable. Only the nearest neighbours are listed, so longer bonds may be left out.", "The remaining notes are on the crystal's structure and ground state.", "In r²SCAN+rVV10, a gap as narrow as this crystal's is often half the real one, or less."]}, "run_times": {"this_property": ["Our DFT code, r²SCAN single point, 2 runs (10 atoms): 6 s (36 k-points) and 14 s (144 k-points) on 4 vCPUs (AMD EPYC).", "Our DFT code, r²SCAN single point with band energies (10 atoms, 90 k-points, bands at 157 k-points): 9 s on 16 vCPUs (AMD EPYC).", "Our DFT code, r²SCAN single point with band energies, 2 runs (10 atoms): 15 s (90 k-points, bands at 35 k-points) and 36 s (72 k-points, bands at 4 k-points) on 4 vCPUs.", "Our DFT code, HSE06 single point with band energies, 4 runs (10 atoms, 70 k-points): from 1.9 min (bands at 4 k-points) to 9.0 min (bands at 8 k-points) on 16 vCPUs, summing to 18 min.", "Our DFT code, r²SCAN DFPT Γ-point phonons, permittivity and Born charges with their ground state (10 atoms, 144 k-points, further k-points of its own for the field's response): 3.4 min on 16 vCPUs (AMD EPYC).", "pydefect, finite-size charge corrections, 40 runs: 2 to 3 s each on 4 vCPUs, summing to 96 s.", "Its runs, timed or not, include those on the perfect crystal, and any on an element, but not those behind its hull of competing phases."]}}